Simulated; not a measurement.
{"formula": "K2Zn3O4", "space_group": "C2/c", "property": "effective masses", "method": {"name": "r²SCAN without spin–orbit coupling or phonons, as the bare bands' conductivity masses, averaged over each edge's carriers at 300 K", "program": "The DFT code and BoltzTraP2 26.3.1", "known_error": "In our tests against HSE06 with spin–orbit coupling, r²SCAN's mean masses were 8% off for the electrons of 12 semiconductors and 13% off for the holes of nine, which were mostly too light."}, "notes": ["A carrier's mass is the harmonic mean over directions.", "The distance to the next band is the least at one k-point, among the states within 0.1 eV of the edge.", "The remaining notes are on the crystal's structure and ground state.", "The gap of an oxide of Zn, Cd, In or tetravalent Sn in r²SCAN is often half the real one."], "values": {"electron_mass_mₑ": 0.34, "electron_masses_by_direction_mₑ": {"along b": 0.35, "across that direction": 0.33}, "electron_density_of_states_mass_mₑ": 0.33, "effective_density_of_conduction_states_at_300_K_per_cm3": 4.7e+18, "conduction_bottom_at": "Γ", "distance_to_the_next_conduction_band_eV": 3.02, "hole_mass_mₑ": 2.7, "hole_masses_by_direction_mₑ": {"along b": 2.2, "at 6° from the normal to the ab plane": 2.8, "at 6° from a": 3.2}, "hole_density_of_states_mass_mₑ": 4.3, "effective_density_of_valence_states_at_300_K_per_cm3": 2.2e+20, "valence_top_at": "Γ", "distance_to_the_next_valence_band_eV": 0.0}, "structure": {"cell": {"a": 14.745, "b": 6.359, "c": 5.707, "beta": 102.75}, "sites": [["K", "8f", 0.1185, 0.1218, 0.4875], ["Zn", "4e", 0, 0.5188, 0.25], ["Zn", "8f", 0.1914, 0.3829, 0.0853], ["O", "8f", 0.0584, 0.3221, 0.0436], ["O", "8f", 0.2363, 0.376, 0.7833]], "relaxed_in": "r²SCAN", "starting_structure": "a calculated one from the Materials Project"}, "ground_state": {"method": "r²SCAN", "program": "dft", "energy_above_hull_meV_per_atom": 0, "magnetic_order": "none"}, "run_times": {"this_property": ["r²SCAN single point with band energies, 6 runs (18 atoms, 48 k-points): from 11 s (bands at 65 k-points) to 26 s (bands at 285 k-points) on 16 vCPUs (AMD EPYC), summing to 1.8 min.", "BoltzTraP2, band interpolation and Boltzmann transport (18 atoms, 4 bands, 670 irreducible k-points): 24 s on 4 vCPUs (AMD EPYC).", "Together these used 31 vCPU-minutes."]}}